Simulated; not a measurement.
{"formula": "SrPt5Si2", "space_group": "Immm", "property": "plasma frequency and Fermi velocity", "method": {"name": "r²SCAN", "program": "The DFT code and BoltzTraP2 26.3.1", "known_error": "In our tests on 28 metals, its plasma frequencies missed the measured ones by 13% in the median and were mostly too high, most of all in the magnets Fe and FeSn, at 1.7 and 2.6 times the measured."}, "notes": ["BoltzTraP2 interpolated the bands from 645 irreducible k-points. The sums over the Fermi surface are at 300 K, without spin–orbit coupling. The plasma frequency is Drude's, unscreened. All electrons are taken to have one mean free path λ, which isn't calculated. Correlations that make electrons heavier are left out."], "structure": {"cell": {"a": 3.939, "b": 7.023, "c": 9.865}, "sites": [["Sr", "2a", 0, 0, 0], ["Pt", "2d", 0.5, 0, 0.5], ["Pt", "8l", 0, 0.1972, 0.3466], ["Si", "4j", 0.5, 0, 0.2583]], "relaxed_in": "r²SCAN", "starting_structure": "a calculated one from the Alexandria database"}, "values": {"plasma_frequency_eV": 4.16, "rms_fermi_velocity_1e5_m_per_s": 6.07, "resistivity_times_mean_free_path_1e-16_ohm_m2": 18.2, "lowest_plasma_frequency_eV": 3.1, "highest_plasma_frequency_eV": 5.51, "resistivity_times_mean_free_path_along_best_axis_1e-16_ohm_m2": 10.5, "resistivity_times_mean_free_path_along_worst_axis_1e-16_ohm_m2": 32.9}, "ground_state": {"method": "r²SCAN", "program": "dft", "energy_above_hull_meV_per_atom": 4, "magnetic_order": "none"}, "notes_on_the_results": {"notes": ["The plasma frequency is 5.51 eV along b, 3.48 along a and 3.10 along c, with a root mean square of 4.16. On their own k-mesh, these sums have 0.31 states per eV and atom at the Fermi level.", "The resistivity times λ is 10.5 × 10⁻¹⁶ Ω m² along b, 25.1 along a and 32.9 along c, with a harmonic mean of 18.2."]}, "run_times": {"this_property": ["r²SCAN single point with band energies (8 atoms, 320 k-points, bands at 98 k-points): 22 s on 4 vCPUs (AMD EPYC).", "r²SCAN single point with band energies, 4 runs (8 atoms, 320 k-points): from 12 s (bands at 320 k-points) to 16 s (bands at 645 k-points) on 16 vCPUs (AMD EPYC), summing to 56 s.", "BoltzTraP2, band interpolation and Boltzmann transport, 3 runs (8 atoms, 5 bands): from 8 s (98 irreducible k-points) to 10 s (645 irreducible k-points) on 4 vCPUs (Intel Xeon), summing to 27 s.", "Together these used 18 vCPU-minutes."]}}